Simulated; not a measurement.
{"formula": "CsIO3", "space_group": "R3m", "property": "spin–orbit splittings at the band edges", "method": {"name": "r²SCAN with spin–orbit coupling", "program": "dft", "known_error": "In our tests on 11 semiconductors with no atom heavier than tellurium, r²SCAN's split-off energies were typically 5% under the measured ones (in Carrier and Wei, arXiv:cond-mat/0403409), while its gaps are usually too narrow, and its spin splittings have had only one test against measurement (Sakano et al., arXiv:1205.3005)."}, "notes": ["The bands, and so the gap, were made self-consistent with spin–orbit coupling, with no atom moved.", "Coordinates of k are in the reciprocal axes of the conventional cell.", "The remaining notes are on the crystal's structure and ground state.", "The gap in r²SCAN is typically 20 to 30% too narrow, by our tests.", "With spin–orbit coupling a gap in r²SCAN is usually too narrow, so it needn't be nearer the real one than the gap without."], "structure": {"cell": {"a": 6.632, "c": 8.122}, "sites": [["Cs", "3a", 0, 0, 0], ["I", "3a", 0, 0, 0.4823], ["O", "9b", 0.1399, 0.8601, 0.3787]], "relaxed_in": "r²SCAN", "starting_structure": "a calculated one from the Open Quantum Materials Database"}, "values": {"r²SCAN_gap_without_the_coupling_eV": 3.51, "r²SCAN_gap_with_the_coupling_eV": 3.31, "valence_top_at": "near k = (0.03, 0.94, 0.5)", "conduction_bottom_at": "near k = (0.03, 0.94, 0.5)", "valence_spin_splitting_meV": 26, "valence_spin_splitting_coefficient_α_eV_Å": 0.25, "conduction_spin_splitting_meV": 61, "conduction_spin_splitting_coefficient_α_eV_Å": 0.59}, "measured": ["Measured: band gap 4.2 eV (powder)."], "ground_state": {"method": "r²SCAN", "program": "dft", "energy_above_hull_meV_per_atom": 0, "magnetic_order": "none"}, "notes_on_the_results": {"notes": ["Without the coupling, neither edge is a threefold level that lies clear of the other bands, so no split-off energy is given.", "Spins at the valence edge: the band's two branches lie 26 meV apart. The edge lies 0.053 Å⁻¹ from the zone-boundary point k = (0, 1, 0.5), where time reversal makes them meet, and 5.6 meV higher than the band there. Near that point they part by 2αk, with a linear coefficient α of 0.25 eV Å across [0 0 1] and next to nothing along it. The spins circle round the point at right angles to k, in Rashba's pattern. Their component along any one axis makes up at most 50% of their squared length, with each direction of k weighted by its splitting squared. By the same measure, Rashba's pattern makes up 100%.", "Spins at the conduction edge: the band's two branches lie 61 meV apart. The edge lies 0.053 Å⁻¹ from the zone-boundary point k = (0, 1, 0.5), where time reversal makes them meet, and 14 meV lower than the band there. Near that point they part by 2αk, with a linear coefficient α of 0.59 eV Å across [0 0 1] and next to nothing along it. The two branches carry next to no spin. What they have is about 1% of a full spin, and its share on one axis, 50%, doesn't count."]}, "run_times": {"this_property": ["r²SCAN+SOC single point with band energies (5 atoms, 108 k-points, with a search for the band edges over many further k-points): 7 s on 16 vCPUs (AMD EPYC)."]}}